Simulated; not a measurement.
{"formula": "Ti2O3", "space_group": "Pnma", "property": "electronic permittivity and Born charges", "method": {"name": "HSE06 perturbation theory, with the ions held, on the structure from r²SCAN+U (U = 1.4 eV on Ti), in its magnetic order and averaged over that order's domains", "program": "dft", "known_error": "In our tests of HSE06 on 15 magnetic insulators, beside four in which it gave no value or didn't finish, the electronic permittivity was typically 6% from the measured one, and no crystal's mean error was much over 10%, except in two compounds of Eu, whose values were 20 and 51% too high."}, "notes": ["The indices and the reflectance, at normal incidence, hold well below the gap and above the vibrations, and the polarisability is by Clausius and Mossotti's relation. A single permittivity is a mean over directions, and the single index and the reflectance follow from the mean electronic permittivity. The principal indices are listed lowest first, and the birefringence is their spread.", "Tensors have x along a and y in the plane of a and b, and a Born tensor is that of the atom at its site's listed position, with a row for each direction of the field. An element's sites are numbered in the structure's order.", "The structure's stability wasn't tested in HSE06.", "The remaining notes are on the crystal's structure and ground state.", "A real form can lie above another if it is made at high pressure or temperature. DFT can also misrank two forms, as r²SCAN puts rutile above anatase, and hcp Co above bcc.", "r²SCAN+U can choose the wrong magnetic order, or give one to a crystal that really has none.", "A U can give moments to a compound with one d electron that really has none, as it does the metal SrVO₃, and VO₂, whose ions really pair."], "caution": "Some of these results are doubtful; see the notes after them.", "structure": {"cell": {"a": 7.846, "b": 2.881, "c": 8.173}, "sites": [["Ti", "4c", 0.0249, 0.25, 0.1841], ["Ti", "4c", 0.1926, 0.25, 0.5173], ["O", "4c", 0.1213, 0.25, 0.9471], ["O", "4c", 0.29, 0.25, 0.1893], ["O", "4c", 0.4436, 0.25, 0.8749]], "relaxed_in": "r²SCAN+U (U = 1.4 eV on Ti)", "starting_structure": "a calculated one from the Materials Project"}, "values": {"electronic_permittivity": 10.9, "refractive_index": 3.29, "principal_refractive_indices": [2.895, 3.009, 3.889], "birefringence": 0.994, "reflectance_below_the_gap": 0.285, "electronic_polarisability_Å3_per_formula_unit": 8.45, "electronic_permittivity_tensor": [[9.06, 0, 0], [0, 15.1, 0], [0, 0, 8.38]], "born_charges_e": [{"site": "Ti1", "mean": 3.32, "tensor": [[3.6, 0, -0.26], [0, 2.98, 0], [-0.46, 0, 3.4]]}, {"site": "Ti2", "mean": 3.73, "tensor": [[3.5, 0, -1.1], [0, 4.27, 0], [-0.21, 0, 3.41]]}, {"site": "O1", "mean": -2.2, "tensor": [[-2.18, 0, -1.31], [0, -2.6, 0], [-0.71, 0, -1.82]]}, {"site": "O2", "mean": -2.22, "tensor": [[-2.25, 0, -1.3], [0, -2.26, 0], [-1.03, 0, -2.14]]}, {"site": "O3", "mean": -2.63, "tensor": [[-2.66, 0, -0.01], [0, -2.38, 0], [0.5, 0, -2.85]]}]}, "measured": ["Measured on Ti2O3 (R-3c): electronic permittivity 27.7 (along c, IR reflectance oscillator fit).", "Measured on Ti2O3 (R-3c): electronic permittivity 31.2 (in the basal plane, IR reflectance oscillator fit)."], "ground_state": {"method": "r²SCAN+U", "program": "dft", "energy_above_hull_meV_per_atom": 63, "magnetic_order": "antiferromagnetic"}, "notes_on_the_results": {"notes": ["Where the gap without exact exchange is narrow or closed, as it is here, HSE06's electronic permittivity can be far off.", "The remaining notes are on the crystal's structure and ground state.", "The crystal lies 63 meV per atom above another structure of this formula, one from OQMD in space group Immm."]}, "run_times": {"this_property": ["HSE06 single point (40 atoms, 24 k-points, spin-polarised): 21 min on 16 vCPUs (AMD EPYC).", "HSE06 DFPT permittivity and Born charges with their ground state (40 atoms, 24 k-points, spin-polarised): 2.2 h on 32 vCPUs (AMD EPYC).", "Together these used 76 vCPU-hours."]}}